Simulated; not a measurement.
{"formula": "CaCuScTeS2", "space_group": "Cmcm", "property": "lattice thermal conductivity", "of": {"temperature_K": 300}, "method": {"name": "harmonic phonons by finite displacements in r²SCAN", "program": "Our DFT code for the forces and phonopy 4.13 for the interpolation, with our own scripts for the force constants and sums", "known_error": "In our tests of r²SCAN, 11 of 136 crystals with a measured structure had an imaginary mode, and in 7 crystals whose lowest mode was at 20i to 73i cm⁻¹, VASP's lay within 9 cm⁻¹ of it."}, "notes": ["Wavevectors q are in the reciprocal axes of the conventional cell. After ≡ comes the shortest equivalent one.", "The values leave out spin–orbit coupling.", "The remaining notes are on the crystal's structure and ground state.", "r²SCAN puts Cu's and Ag's filled d levels too high, so such a compound's gap is typically 0.6 to 1.1 eV too narrow, and can close."], "structure": {"cell": {"a": 3.835, "b": 13.493, "c": 10.493}, "sites": [["Ca", "4c", 0, 0.2046, 0.25], ["Cu", "4c", 0, 0.5184, 0.25], ["Sc", "4a", 0, 0, 0], ["Te", "4c", 0, 0.892, 0.25], ["S", "8f", 0, 0.3813, 0.5752]], "relaxed_in": "r²SCAN", "starting_structure": "a calculated one from the Open Quantum Materials Database"}, "values": {"conductivity_W_per_m_K": null}, "ground_state": {"method": "r²SCAN", "program": "our DFT code", "energy_above_hull_meV_per_atom": 92, "magnetic_order": "none"}, "notes_on_the_results": {"notes": ["No conductivity was calculated, since the Boltzmann equation needs every phonon to be real.", "There are imaginary modes at 1 of the 6 wavevectors that were calculated. The lowest calculated mode is 14i cm⁻¹ at the zone-boundary point q = (1, 0, 0) ≡ (0, 1, 0). It has 40% of its kinetic energy on Te, 17% on S, 17% on Cu, 15% on Sc and 12% on Ca, and moves the atoms mostly along c. So the crystal would probably distort at 0 K, unless zero-point motion prevents it. Heat can make such a structure stable, which harmonic phonons can't show."]}, "run_times": {"this_property": ["Our DFT code, r²SCAN single point (12 atoms, 192 k-points): 17 s on 4 vCPUs (AMD EPYC).", "Our DFT code, r²SCAN single point, 54 runs: from 13 s (12 atoms, 192 k-points) to 73 s (24 atoms, 96 k-points) on 16 vCPUs, summing to 35 min.", "Our DFT code, r²SCAN DFPT permittivity and Born charges with their ground state (12 atoms, 180 k-points, further k-points of its own for the field's response): 83 s on 16 vCPUs (AMD EPYC).", "phonopy, phonon spectrum and thermal properties from given force constants (12 atoms): 6 s on 4 vCPUs (Intel Xeon).", "phonopy, phonon density of states from given force constants (12 atoms): 3 s on 4 vCPUs (Intel Xeon).", "Together these used 9.7 vCPU-hours."]}}